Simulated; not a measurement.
{"formula": "K2Hg2CdTe4", "space_group": "C2/m", "property": "Bader charges", "method": {"name": "r²SCAN+rVV10, with Bader's analysis of the density", "program": "our DFT code", "known_error": "In our tests on over 100 crystals, our DFT code's and VASP's mean charges of an element differed by 0.01 e in the median, and by about 0.3 e at most, in perchlorates, where our DFT code's match a calculation with all the electrons."}, "notes": ["Sites are numbered by element in the order of the structure's list, and are given only where an element's atoms differ by 0.05 e or more.", "A Bader charge is not an oxidation state: in a salt it's usually smaller, and in an alloy it also counts how the atoms share the space.", "Our own script averages the atoms' charges, and gives any maximum of the density on a bond between two like atoms of a non-metal or metalloid to those atoms.", "The values leave out spin–orbit coupling.", "The remaining notes are on the crystal's structure and ground state.", "Without spin–orbit coupling, a narrow gap in r²SCAN+rVV10 of a compound of Sb, Te, Hg or Tl can be too wide as well as too narrow."], "structure": {"cell": {"a": 17.527, "b": 4.4, "c": 8.173, "beta": 108.86}, "sites": [["K", "4i", 0.1238, 0, 0.5615], ["Hg", "4i", 0.3324, 0, 0.0126], ["Cd", "2a", 0, 0, 0], ["Te", "4i", 0.2143, 0, 0.2184], ["Te", "4i", 0.49, 0, 0.2386]], "relaxed_in": "r²SCAN+rVV10", "starting_structure": "a calculated one from the Alexandria database"}, "values": {"mean_charges_e": {"K": 0.81, "Hg": 0.13, "Cd": 0.71, "Te": -0.65}, "charges_of_unlike_sites_e": {"Te1": -0.59, "Te2": -0.71}, "mean_basin_volumes_Å3": {"K": 22.9, "Hg": 26.7, "Cd": 21.1, "Te": 44.5}}, "ground_state": {"method": "r²SCAN+rVV10", "program": "our DFT code", "energy_above_hull_meV_per_atom": 47, "magnetic_order": "none"}, "run_times": {"this_property": ["Our DFT code, r²SCAN+rVV10 single point with Bader charges (9 atoms, 144 k-points): 14 s on 16 vCPUs (Intel Xeon)."]}}